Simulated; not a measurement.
{"material": "amorphous SiO₂/largely crystalline HfO₂ with an oxide layer of 75% Sn and 25% W", "family": "dipole layers between amorphous silica and largely crystalline hafnia", "design": {"dopant": "Sn", "codopant": "W", "share": 25}, "added_cations_1e14_per_cm2": {"Sn": 5.44, "W": 1.81}, "method": "Learned potentials made this structure. NEP89 quenched the two films, and PET-MAD relaxed them, and then, with every mass set to 25 u, melted the middle of the stack at 5000 K, held it at 3200 K for 4.5 ps, cooled it to 1400 K in 9 ps and then to 100 K, and relaxed it. r²SCAN at 500 eV (PAW, Γ point, dipole correction) then relaxed it for up to 12 steps, towards 0.12 eV/Å. Atoms tagged 0 stayed where the potentials put them, and those tagged 2 moved as one body. The undoped stacks' and crystalline oxides' values were calculated beforehand in the DFT code, with the same PAW files. A threshold shift is the vacuum step of a blank, which is the same stack with a layer of HfO₂, less this stack's.", "check_against_measurements": "This method missed its check: for six elements, differences between mean shifts were 0.32 V off, where 0.25 was allowed and predicting no change gives 0.44. That supports a large change's direction, and not its size. The other quantities are unchecked. No measured shift was compared for Sn. No measured shift was compared for W.", "limits": "There is no silicon channel, gate metal or fixed charge, and the layer was put at the interface by hand. The potentials have no explicit long-range electrostatics. PET-MAD's energies favour large dipoles more than r²SCAN's do, so it probably exaggerates differences between layers. The slab's free faces can set its gap. The melt's height is fixed by an assumed volume for each oxide, which the added thickness mostly repeats.", "note": "This is one small glass. Its step scatters from glass to glass by 0.6 to 1.2 V, depending on the layer, so only the mean of many is a prediction. A state's shares are as the DFT code divides it among the atoms, and another division would give other shares.", "zero_of_the_shifts": "The blank only adds HfO₂ to HfO₂, which should shift nothing, yet its vacuum step lies 0.26 ± 0.05 V from that of the stack with no layer, for an unknown cause. So the zero of these shifts is unsure by about that much, and those from the blank were mostly more negative than the measured ones. This layer's mean shift is negative from the blank and positive from the stack with no layer, so the calculation doesn't show which way it moves a threshold.", "threshold_shift_of_all_cells_V": {"mean": -0.111, "standard_error": 0.076, "cells": 116, "mean_from_the_stack_with_no_layer": 0.153}, "r2SCAN": {"vacuum_step_hafnia_less_silica_eV": -0.965, "slab_gap_eV": 3.064, "highest_filled_state_shares": {"O": 0.96, "Si": 0.0, "Hf": 0.04, "W": 0.0, "Sn": 0.0}, "lowest_empty_state_shares": {"O": 0.56, "Si": 0.03, "Hf": 0.02, "W": 0.1, "Sn": 0.29}, "threshold_shift_V": -0.386, "largest_force_left_eV_per_angstrom": 0.737, "dopants": {"Sn": {"effective_coordination_number": 5.11, "oxygen_bond_angstrom": 2.043, "share_of_its_oxygens_on_Si": 0.32, "share_of_its_oxygens_on_Hf": 0.48}, "W": {"effective_coordination_number": 4.04, "oxygen_bond_angstrom": 1.79, "share_of_its_oxygens_on_Si": 0.0, "share_of_its_oxygens_on_Hf": 0.62}}, "Si_O_Si_bridges": 44, "oxygens_on_one_Si": 8, "O_O_bonds": 0}, "structure_from_the_learned_potentials": {"cell_angstrom": [10.5, 10.5, 30.0], "elements": "O O O O Si O O Si O Si O Si O O O O O Si Si O O Si Si Si O Si O O O Si O O O Si Si O O O Si O Si O O Si O Si O O Si O O O O O Si O O O O O O Si O Si Si O O O Si O O Si O O Hf O O O O O Hf O Hf Hf O O O Hf Hf O Hf Hf O O Hf Hf O O O O O O O O O Hf O O Hf Hf O O O O O O O Hf O O O Hf Hf Hf O Hf Hf O O O Hf O O O Hf O O O Hf O Hf O Hf O O O W O O Sn O Sn O O O O O O Sn O O O W Sn O Sn O Sn O O", "tags": "11101010110011101010101001111111010100000111000000000001100111001111000111221212221211212222211111112212122121221211212111211122221221122111212211111111111111111111111111", "positions_angstrom": [[1.508, 5.74, 12.392], [7.883, 8.009, 10.188], [7.613, 0.975, 13.935], [5.884, 2.443, 5.748], [6.401, 0.686, 15.027], [0.564, 1.267, 5.663], [4.973, 8.845, 12.081], [8.22, 1.629, 8.548], [8.657, 5.875, 9.585], [4.484, 5.118, 10.414], [4.979, 0.571, 7.514], [3.121, 4.092, 7.931], [3.825, 3.0, 17.166], [1.171, 9.631, 10.047], [2.322, 8.202, 19.04], [8.508, 2.124, 5.509], [2.485, 10.382, 12.419], [9.2, 8.319, 6.126], [1.641, 8.267, 9.29], [8.0, 7.351, 5.52], [5.56, 0.983, 10.061], [5.835, 0.018, 8.767], [8.237, 2.462, 13.558], [1.862, 1.843, 9.026], [3.276, 1.653, 5.88], [4.581, 7.753, 9.251], [6.879, 3.348, 13.198], [3.277, 4.947, 9.33], [9.302, 2.518, 12.323], [0.647, 6.889, 11.686], [8.57, 1.744, 10.102], [0.878, 7.038, 10.058], [7.012, 6.582, 7.797], [8.289, 6.584, 11.02], [3.934, 6.487, 6.418], [3.173, 8.202, 9.856], [9.583, 1.3, 7.745], [5.411, 6.386, 5.724], [4.66, 1.943, 6.698], [0.157, 7.94, 5.476], [6.974, 6.236, 6.195], [6.329, 5.418, 15.669], [3.173, 1.926, 10.008], [9.869, 1.632, 11.085], [1.915, 0.639, 7.934], [9.534, 1.0, 6.142], [1.792, 3.168, 8.063], [2.84, 7.321, 5.559], [8.152, 7.243, 8.757], [7.395, 0.229, 8.36], [2.162, 9.77, 5.673], [4.149, 7.168, 7.86], [7.429, 4.682, 5.877], [3.195, 5.057, 6.643], [1.643, 8.293, 6.056], [4.646, 2.103, 12.344], [5.292, 6.5, 10.004], [9.048, 9.944, 5.874], [7.467, 2.858, 7.79], [0.973, 8.338, 12.359], [5.206, 3.67, 10.422], [5.331, 2.96, 13.584], [4.41, 3.12, 7.787], [1.981, 0.748, 6.288], [4.632, 2.145, 10.702], [0.633, 1.99, 10.103], [5.586, 8.976, 9.056], [7.352, 3.24, 17.024], [7.337, 3.072, 6.182], [9.196, 7.953, 7.728], [1.437, 8.235, 7.653], [1.145, 9.817, 11.69], [3.941, 5.583, 17.142], [0.548, 0.591, 20.326], [2.19, 0.512, 24.096], [0.437, 6.911, 24.52], [9.158, 6.135, 18.816], [2.193, 9.759, 22.512], [9.198, 0.937, 18.581], [5.69, 9.766, 22.508], [9.189, 0.514, 24.094], [5.69, 7.24, 22.709], [9.157, 10.08, 20.308], [5.69, 0.516, 24.092], [0.314, 3.339, 20.814], [5.382, 9.984, 14.653], [5.69, 1.99, 22.702], [7.204, 1.456, 18.255], [7.441, 8.353, 22.992], [7.44, 4.471, 24.465], [5.689, 5.766, 24.097], [0.441, 3.099, 22.994], [3.941, 4.47, 24.468], [0.444, 5.918, 20.66], [5.491, 4.201, 17.133], [0.27, 2.194, 19.064], [7.332, 0.534, 20.183], [3.846, 5.734, 20.228], [3.762, 8.3, 16.98], [1.658, 5.653, 18.452], [0.44, 4.469, 24.465], [9.19, 7.234, 22.699], [7.147, 7.534, 14.118], [7.443, 6.913, 24.519], [7.422, 8.63, 20.845], [7.441, 3.103, 22.991], [2.19, 7.232, 22.706], [7.396, 5.936, 20.681], [3.939, 8.351, 22.996], [9.12, 4.754, 20.398], [7.44, 9.721, 24.467], [0.438, 9.718, 24.462], [7.482, 3.426, 20.882], [2.19, 1.982, 22.704], [3.761, 0.586, 20.549], [3.936, 8.613, 20.938], [3.938, 6.912, 24.524], [5.819, 4.541, 20.43], [9.191, 1.985, 22.704], [2.491, 9.84, 15.263], [5.738, 3.067, 18.903], [0.339, 7.313, 19.108], [3.939, 3.102, 22.994], [4.059, 6.98, 18.639], [2.171, 3.094, 19.091], [2.224, 9.752, 20.419], [2.189, 5.762, 24.097], [5.689, 4.518, 22.51], [3.939, 1.662, 24.52], [3.941, 9.72, 24.469], [3.968, 2.006, 19.142], [7.439, 1.663, 24.517], [9.187, 9.762, 22.509], [2.329, 0.236, 18.186], [5.576, 9.838, 20.34], [9.191, 4.512, 22.508], [0.44, 1.66, 24.523], [0.437, 8.583, 20.808], [7.494, 7.338, 19.21], [5.363, 0.557, 18.626], [9.19, 5.765, 24.091], [7.043, 0.546, 16.506], [0.441, 8.348, 22.991], [2.192, 4.511, 22.513], [5.466, 2.054, 14.944], [9.086, 3.045, 14.787], [2.306, 9.307, 16.979], [4.075, 3.268, 20.837], [7.063, 6.037, 11.905], [2.086, 4.716, 20.415], [4.389, 4.166, 14.118], [2.958, 5.513, 13.704], [0.794, 8.368, 17.069], [1.803, 5.018, 15.208], [7.395, 7.67, 17.015], [9.115, 5.696, 15.861], [9.165, 8.617, 18.961], [4.188, 5.613, 11.951], [2.25, 4.334, 16.996], [5.619, 8.235, 19.022], [9.575, 6.626, 11.973], [0.593, 3.079, 17.022], [7.578, 6.646, 15.61], [9.244, 3.772, 16.581], [9.286, 3.562, 18.732], [3.785, 9.439, 13.613], [5.988, 5.648, 18.586], [5.603, 7.103, 12.643], [10.331, 0.261, 11.849], [3.994, 7.275, 13.999]]}, "structure_after_r2SCAN": {"cell_angstrom": [10.5, 10.5, 30.0], "elements": "O O O O Si O O Si O Si O Si O O O O O Si Si O O Si Si Si O Si O O O Si O O O Si Si O O O Si O Si O O Si O Si O O Si O O O O O Si O O O O O O Si O Si Si O O O Si O O Si O O Hf O O O O O Hf O Hf Hf O O O Hf Hf O Hf Hf O O Hf Hf O O O O O O O O O Hf O O Hf Hf O O O O O O O Hf O O O Hf Hf Hf O Hf Hf O O O Hf O O O Hf O O O Hf O Hf O Hf O O O W O O Sn O Sn O O O O O O Sn O O O W Sn O Sn O Sn O O", "tags": "11101010110011101010101001111111010100000111000000000001100111001111000111221212221211212222211111112212122121221211212111211122221221122111212211111111111111111111111111", "positions_angstrom": [[1.659, 5.79, 12.203], [7.883, 7.942, 10.219], [7.53, 0.958, 13.694], [5.884, 2.443, 5.748], [6.379, 0.627, 14.831], [0.564, 1.267, 5.663], [4.941, 8.783, 11.855], [8.22, 1.629, 8.548], [8.711, 5.856, 9.515], [4.512, 5.054, 10.371], [4.979, 0.571, 7.514], [3.121, 4.092, 7.931], [3.559, 2.685, 16.735], [1.072, 9.64, 9.992], [2.065, 7.866, 18.577], [8.508, 2.124, 5.509], [2.492, 10.37, 12.249], [9.2, 8.319, 6.126], [1.592, 8.285, 9.266], [8.0, 7.351, 5.52], [5.558, 0.949, 10.077], [5.835, 0.018, 8.767], [8.205, 2.449, 13.453], [1.862, 1.843, 9.026], [3.276, 1.653, 5.88], [4.534, 7.787, 9.254], [6.851, 3.36, 13.106], [3.279, 4.937, 9.328], [9.309, 2.58, 12.26], [0.662, 6.882, 11.62], [8.564, 1.743, 10.094], [0.826, 7.051, 9.993], [7.012, 6.582, 7.797], [8.339, 6.481, 10.979], [3.934, 6.487, 6.418], [3.121, 8.244, 9.833], [9.583, 1.3, 7.745], [5.411, 6.386, 5.724], [4.66, 1.943, 6.698], [0.157, 7.94, 5.476], [6.974, 6.236, 6.195], [6.202, 5.481, 15.358], [3.178, 1.93, 9.982], [9.868, 1.647, 11.065], [1.915, 0.639, 7.934], [9.534, 1.0, 6.142], [1.792, 3.168, 8.063], [2.84, 7.321, 5.559], [8.152, 7.243, 8.757], [7.395, 0.229, 8.36], [2.162, 9.77, 5.673], [4.149, 7.168, 7.86], [7.429, 4.682, 5.877], [3.195, 5.057, 6.643], [1.643, 8.293, 6.056], [4.581, 2.184, 12.276], [5.22, 6.531, 10.06], [9.048, 9.944, 5.874], [7.467, 2.858, 7.79], [0.923, 8.344, 12.298], [5.274, 3.63, 10.278], [5.323, 2.961, 13.506], [4.41, 3.12, 7.787], [1.981, 0.748, 6.288], [4.642, 2.151, 10.638], [0.639, 1.994, 10.098], [5.58, 8.97, 9.028], [7.146, 3.29, 16.663], [7.337, 3.072, 6.182], [9.196, 7.953, 7.728], [1.437, 8.235, 7.653], [1.098, 9.822, 11.63], [3.713, 5.31, 16.78], [0.388, 0.221, 19.968], [1.989, 0.127, 23.636], [0.236, 6.526, 24.061], [8.968, 5.559, 18.186], [1.992, 9.374, 22.052], [9.091, 0.424, 18.204], [5.49, 9.381, 22.049], [8.988, 0.129, 23.634], [5.489, 6.854, 22.25], [9.009, 9.647, 19.884], [5.489, 0.131, 23.633], [0.095, 2.972, 20.364], [5.311, 9.983, 14.439], [5.489, 1.604, 22.243], [7.194, 1.344, 18.054], [7.24, 7.968, 22.532], [7.24, 4.086, 24.006], [5.489, 5.381, 23.637], [0.241, 2.714, 22.534], [3.74, 4.085, 24.009], [0.163, 5.551, 20.237], [5.246, 3.945, 16.526], [0.104, 1.763, 18.657], [7.232, 0.206, 19.854], [3.605, 5.365, 19.796], [3.581, 7.996, 16.621], [1.416, 5.286, 18.079], [0.239, 4.084, 24.006], [8.99, 6.849, 22.24], [7.101, 7.624, 13.767], [7.242, 6.528, 24.059], [7.24, 8.259, 20.394], [7.24, 2.718, 22.532], [1.989, 6.847, 22.246], [7.26, 5.566, 20.224], [3.738, 7.966, 22.536], [8.876, 4.309, 19.965], [7.24, 9.336, 24.007], [0.238, 9.333, 24.003], [7.215, 3.034, 20.407], [1.989, 1.597, 22.245], [3.576, 0.209, 20.039], [3.764, 8.205, 20.423], [3.737, 6.527, 24.064], [5.575, 4.253, 19.961], [8.99, 1.6, 22.245], [2.337, 9.543, 14.91], [5.484, 2.908, 18.383], [0.162, 6.913, 18.674], [3.739, 2.717, 22.534], [3.933, 6.733, 18.283], [1.986, 2.712, 18.756], [2.034, 9.406, 19.974], [1.989, 5.377, 23.638], [5.489, 4.132, 22.051], [3.739, 1.277, 24.06], [3.741, 9.335, 24.01], [3.824, 1.728, 18.694], [7.238, 1.278, 24.058], [8.987, 9.377, 22.049], [2.016, -0.118, 17.753], [5.431, 9.558, 19.9], [8.99, 4.126, 22.048], [0.239, 1.275, 24.064], [0.26, 8.202, 20.372], [7.273, 6.974, 18.758], [5.337, 0.387, 18.287], [8.989, 5.38, 23.632], [7.053, 0.488, 16.275], [0.24, 7.963, 22.532], [1.992, 4.126, 22.053], [5.463, 2.026, 14.843], [9.012, 2.92, 14.726], [2.068, 8.93, 16.591], [3.946, 2.892, 20.406], [7.09, 5.887, 11.796], [1.834, 4.374, 19.98], [4.41, 4.106, 14.245], [2.989, 5.473, 13.617], [0.588, 7.947, 16.583], [1.658, 4.772, 14.851], [7.342, 7.596, 16.659], [9.0, 5.635, 15.388], [9.009, 8.12, 18.568], [4.301, 5.36, 11.962], [2.056, 4.041, 16.624], [5.498, 8.017, 18.553], [9.616, 6.52, 11.944], [0.331, 2.988, 16.804], [7.504, 6.636, 15.216], [9.037, 3.83, 16.441], [8.876, 2.904, 18.429], [3.762, 9.346, 13.396], [5.753, 5.484, 18.185], [5.619, 7.053, 12.386], [10.306, 0.28, 11.842], [4.012, 7.226, 13.782]]}, "run_times": ["melt and quench of 2 cells with the learned potential PET-MAD, 64 runs (170 atoms): 2,104 to 5,144 s each on 4 vCPUs (AMD EPYC, Intel Xeon).", "r²SCAN relaxation, 128 runs (170 atoms): 124 to 938 s each on 16 vCPUs (AMD EPYC, Intel Xeon).", "HSE06 single point, 3 runs (170 atoms): 432 to 1,078 s each on 16 vCPUs (AMD EPYC, Intel Xeon)."]}